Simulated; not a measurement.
{"formula": "Na6OBr4", "space_group": "R-3c", "property": "refractive index and optical absorption", "method": {"name": "r²SCAN by independent particles, moved to HSE06's gap, without excitons, local fields, phonons or spin–orbit coupling", "program": "dft", "known_error": "In our tests on 54 crystals with direct gaps over 1.2 eV, it missed the refractive index measured below the gap by 3% on average, while Abbe numbers were about a quarter too high, and absorption near the edge was often only half the measured."}, "notes": ["The onsets share the error of HSE06's gap. In our tests on 150 semiconductors to which it gave 1 to 4 eV, HSE06 missed the measured gap by 0.3 eV on average, and was up to about 1 eV too narrow in ionic ones.", "The remaining notes are on the crystal's structure and ground state.", "The gap in r²SCAN is typically 20 to 30% too narrow, by our tests."], "structure": {"cell": {"a": 11.311, "c": 14.099}, "sites": [["Na", "36f", 0.0223, 0.1717, 0.4064], ["O", "6b", 0, 0, 0], ["Br", "6a", 0, 0, 0.25], ["Br", "18e", 0.3574, 0, 0.25]], "relaxed_in": "r²SCAN", "starting_structure": "a guess, made by putting other elements into another crystal's structure, and relaxing or resizing it with learned potentials"}, "values": {"refractive_index_at_long_wavelengths": 1.65, "electronic_permittivity": 2.73, "refractive_index_at_589_nm": 1.68, "refractive_index_at_589_nm_by_polarisation": {"across c": 1.69, "along c": 1.68}, "birefringence_at_long_wavelengths": 0.005, "birefringence_at_589_nm": 0.007, "abbe_number": 28, "onset_of_direct_absorption_at_1_per_μm_eV": 3.53, "onset_above_band_gap_eV": 0.34, "onset_of_direct_absorption_at_10_per_μm_eV": 5.84, "direct_absorption_at_589_nm_per_μm": 0, "efficiency_of_an_ideal_solar_cell_0.5_μm_thick_by_direct_absorption_percent": 1.4}, "ground_state": {"method": "r²SCAN", "program": "dft", "energy_above_hull_meV_per_atom": 34, "magnetic_order": "none"}, "notes_on_the_results": {"notes": ["Every transition is moved up by 0.77 eV, which makes the least direct gap 3.19 eV, as in HSE06. That is also its band gap.", "The transition across r²SCAN's least direct gap, at Γ, is weak: its Kane energy 2|p|²/m is 0.29 eV, as a mean over polarisations (0.00 across c and 0.86 along c). The first transition at that point whose mean Kane energy is 1 eV or more lies 2.33 eV higher.", "Direct absorption that is under 1 per μm, but can still matter in a thick piece, begins at the least direct gap of 3.19 eV.", "Some polarisation reaches 1 per μm at 3.31 eV, and at 3.60 eV all of them do, a spread of 0.29 eV. By axis, it is first reached at 3.60 eV across c and 3.31 eV along c.", "Up to 10 eV, the mean ε₂, smoothed by 0.1 eV, has a peak of 3.5 at 8.8 eV.", "Sunlight (AM1.5G) offers 1.1 mA/cm² above the band gap of 3.19 eV, of which a film 500 nm thick on a mirror, with no reflection at its front, absorbs 0.5. With only the radiative loss of a perfect absorber with that gap, a film's efficiency would be 1.4%."]}, "run_times": {"this_property": ["HSE06 single point with band energies (22 atoms, 3×3×3 k-mesh, bands at 3 k-points): 54 s on 16 vCPUs (Intel Xeon).", "r²SCAN single point with independent-particle optics (22 atoms, 32 k-points, 184 bands, k·p interpolation between the k-points): 2.5 min on 4 vCPUs (Intel Xeon).", "r²SCAN single point with independent-particle optics (22 atoms, 32 k-points, 1 k-point for the optics, 38 empty bands): 39 s on 4 vCPUs (Intel Xeon).", "Together these used 27 vCPU-minutes."]}}